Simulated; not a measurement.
{"title": "Co-reactant's ligand exchange, on α-cristobalite SiO₂(101) with 4.9 single silanols per nm²: first MoOCl₄ binds at O–H and loses Cl as HCl; and in this step NH₃ replaces the grafted group's Cl with NH₂, releasing HCl", "sort": "co-reactant's ligand exchange", "process": "Steps of this sort occur in a co-reactant's half-cycle of atomic layer deposition. These molecules and this surface are one of many combinations that were calculated for comparison, and need not be a working process.", "equation": "O–MoOCl₃* + NH₃ → O–MoOCl₂(NH₂)* + HCl", "notation": "A star marks what is bound to the surface. The atoms before a grafted atom count the surface's hydrogens that its ligands have taken, and it may be bonded to more.", "surface": "α-cristobalite SiO₂(101) with 4.9 single silanols per nm², carrying the product of O–H* + MoOCl₄ → O–MoOCl₃* + HCl. Its Mo atom is bonded to one O of the face's own", "molecules": ["MoOCl₄, tetrachlorooxomolybdenum", "NH₃, ammonia", "HCl, hydrogen chloride"], "series": [{"series": "on α-cristobalite SiO₂(101) with 4.9 single silanols per nm²: first MOCl₄ binds at O–H and loses Cl as HCl; and in this step NH₃ replaces the grafted group's Cl with NH₂, releasing HCl", "what_changes": "the central atom M", "here": "Mo"}, {"series": "on α-cristobalite SiO₂(101) with 4.9 single silanols per nm²: first a precursor of Mo binds at O–H and loses Cl as HCl; and in this step NH₃ replaces the grafted group's Cl with NH₂, releasing HCl", "what_changes": "the rest of the precursor", "here": "MoOCl₄"}, {"series": "on α-cristobalite SiO₂(101) with 4.9 single silanols per nm²: first MoOCl₄ binds at O–H and loses Cl as HCl; and in this step HY replaces the grafted group's Cl with Y, releasing HCl", "what_changes": "the molecule HY", "here": "NH₃"}], "method": {"slab": "The slab was cut from the bulk crystal, with two sheets of tetrahedra. Its lowest layers are held at the bulk's places, and their cut bonds are capped with H. Its top was annealed with the learned potential PET-MAD-S 1.6, and r²SCAN+rVV10 then chose among several forms. The cell has r²SCAN+rVV10's own lattice constants. For this record DFT relaxed all but the 40 held atoms of the slab's 116 (MoSi₃₂H₁₅O₆₅Cl₃), in a periodic cell of 12.86 by 12.86 Å at 99° (1.63 nm²) that is 25 Å high.", "dft": "Plane-wave PAW DFT in our DFT code, with a cutoff of 540 eV (around which the plane waves fade out), the Γ point alone, Gaussian smearing of 0.01 eV and a dipole correction. Each gas is one molecule in a box, at the same cutoff. Structures were converged on r²SCAN+rVV10's own forces, to 0.03 eV/Å unless a doubt says otherwise, by our optimiser, in which a learned potential only chooses the next point. Each energy is then a single point with a search for lower electronic states, magnetic ones included. The values in HSE06-D3(BJ), rev-vdW-DF2, RPBE and ωB97M-V are such single points on r²SCAN+rVV10's structures, and not those methods' own minima or saddles. RPBE has no dispersion term, so can put a state that dispersion binds, as it does a large adsorbed molecule, far too high.", "search": "Paths were searched with the potential PET-MAD (PET-MAD-S 1.6, learned from r²SCAN without spin), with D3(BJ) added. From 9 choices of reacting atoms it relaxed 224 poses with the bonds half made, tried to climb from 32 of them to saddles, and drove the bonds from 20 other starts, and found 26 paths, repeats included. The choices were of these sorts: at the grafted Mo, with the molecule's hydrogen going straight to the Cl; at the grafted Mo, with the molecule's proton passed on by an OH bonded to one Si. A second learned potential made 192 further searches for saddles and relaxed 200 poses of the adsorbed gas. 7 of the lowest paths were then tried in DFT. The record gives one that runs downhill from the gas if there is one, and otherwise the lowest, preferring those without side reactions. A lower path, or another reaction altogether, may exist. Any barrier between the gas and the path's start wasn't searched for in DFT.", "clusters": "A value “on a cluster” is the slab's in ωB97M-V, plus the named method's less ωB97M-V's on H4Cl3MoNO2, which is cut from each structure around the reacting atoms, with H on its 1 cut bonds. A gas is its own cluster. Those runs are our DFT code's, all-electron and scalar-relativistic, with the functionals in x2c-TZVPPall with added diffuse functions, and with no counterpoise correction. CCSD(T) is on restricted Hartree–Fock orbitals, with a frozen core and frozen natural orbitals, in x2c-TZVPPall, and MP2 adds the step to x2c-QZVPPall with diffuse functions, without extrapolating. Whatever the cluster leaves out, such as most of a molecule's binding by dispersion, stays the hybrid's. As a test of the cut, the change from r²SCAN+rVV10 to ωB97M-V in the reaction energy differs by 0.02 eV between cluster and slab, or 3% of that value.", "zero_point_terms": "They are harmonic, from the vibrations of 10 atoms at and around the reacting bonds, with all the others held. Each is for r²SCAN+rVV10's own states, and needn't suit a method whose value is between others.", "warnings": "The optimiser's points go through the program's interface for dynamics, which can warn of a trajectory's energy whenever the search jumps to an unrelated structure. A real change of electronic state at a given structure shows against its single point, and is then listed as a doubt."}, "known_errors": ["This sort of step missed our check against measurements. Against 4 measured apparent activation energies, of silanes with silica's OH and of water with Al–CH₃, with zero-point terms added, r²SCAN+rVV10 was off by 0.27 eV on average (31% of their mean size), and too low in 2. On the same structures the error was 0.26 eV (30%) in HSE06-D3(BJ), 0.28 eV (33%) in rev-vdW-DF2, 0.48 eV (56%) in RPBE. Of 5 differences over 0.3 eV between those cases, r²SCAN+rVV10 had the right sign in 3, and was off by 0.45 eV (55%) on average. One reference was measured in supercritical CO₂, and one is our slope through two measured rates. No barrier of a metal precursor, or on a nitride, was checked. As a rough test of energies, one molecule's ligand exchanges in r²SCAN+rVV10 released this share of a whole cycle's measured heat, which includes the film's condensation: 72% for Al₂O₃.", "In 97 random steps of this kind, searched with one potential, a second search with twice the tries found a path more than 0.1 eV lower, or one with no barrier, in 16, where barriers averaged 0.9 eV. Three slower ones hadn't ended, and neither search can find a mechanism that wasn't among its routes.", "On our structures, mostly of non-metals, VASP's single points repeated 133 of r²SCAN+rVV10's barriers to 0.008 eV on average (1% of their mean size), and 159 reaction energies to 0.012 eV (1%). A finer k-mesh moved such values by under 0.01 eV on average (under 1%), and by 0.17 eV at most.", "Energies are electronic ones, extrapolated to no smearing, with no zero-point, thermal or entropy terms and no spin–orbit coupling. They hold for this slab and coverage, and the slab's size wasn't varied for this case."], "reacting_bonds": {"site_and_mechanism": "at the grafted Mo, with the molecule's hydrogen going straight to the Cl", "bonds_to_form": ["H118–Cl116", "Mo112–N117"], "bonds_to_break": ["N117–H118"], "bonds_free_to_break_or_stay": ["Mo112–Cl116"]}, "outcome": "No saddle was found. The atoms were dragged into the product's bonding, and fell out of it when they were let go. So as far as it was followed, the step needs only the rise to the products apart. The rest of the way to the gas wasn't calculated.", "values": [{"quantity": "rise with no saddle", "definition": "The energy of the products apart less that of the adsorbed complex. r²SCAN+rVV10 found no saddle on the way. The other methods didn't test for one.", "eV": {"r²SCAN+rVV10": 1.8, "CCSD(T) on a cluster": null, "HSE06-D3(BJ)": 1.72, "rev-vdW-DF2": 1.65, "RPBE": 1.18, "ωB97M-V": 1.68}, "agreement": "The slab's 4 methods with dispersion span 0.15 eV, or 8% of r²SCAN+rVV10's value.", "zero_point_term_to_add_eV": {"r²SCAN+rVV10": -0.23}}, {"quantity": "adsorption energy", "definition": "The energy of the adsorbed complex less that of the reactants apart. It's negative where the gas binds, before it reacts. Only places near the reacting sites were searched.", "eV": {"r²SCAN+rVV10": -1.12, "CCSD(T) on a cluster": null, "HSE06-D3(BJ)": -1.08, "rev-vdW-DF2": -1.04, "RPBE": -0.7, "ωB97M-V": -1.09}, "agreement": "The slab's 4 methods with dispersion agree on the sign, and span 0.08 eV, or 7% of r²SCAN+rVV10's value. RPBE, without dispersion, has the same sign as r²SCAN+rVV10.", "zero_point_term_to_add_eV": {"r²SCAN+rVV10": 0.13}}, {"quantity": "reaction energy", "definition": "The energy of the products apart less that of the reactants apart. It's negative where the step releases energy. The surface after was relaxed from this path's end, and may not be in its lowest form.", "eV": {"r²SCAN+rVV10": 0.68, "CCSD(T) on a cluster": null, "HSE06-D3(BJ)": 0.64, "rev-vdW-DF2": 0.61, "RPBE": 0.48, "ωB97M-V": 0.59}, "agreement": "The slab's 4 methods with dispersion agree on the sign, and span 0.09 eV, or 13% of r²SCAN+rVV10's value. RPBE, without dispersion, has the same sign as r²SCAN+rVV10.", "zero_point_term_to_add_eV": {"r²SCAN+rVV10": -0.1}}, {"quantity": "reaction energy to the lowest product found", "definition": "The same equation's energy, to the lowest product of a separate search over sites and conformers, which a learned potential proposed and DFT relaxed. No path to that product was calculated. This case's series take this value. Its route or site, before it relaxed: at the grafted Mo, with the molecule's proton passed on by an OH bonded to one Si. In it O105 is bonded to H118 and Si81; Mo112 is bonded to O113, O106, N117, Cl114 and Cl116; N117 is bonded to H119, H120 and Mo112; H118 is bonded to O105.", "eV": {"r²SCAN+rVV10": 0.27, "HSE06-D3(BJ)": 0.24, "rev-vdW-DF2": 0.24, "RPBE": 0.35, "ωB97M-V": 0.15}, "agreement": "The slab's 4 methods with dispersion agree on the sign, and span 0.12 eV, or 44% of r²SCAN+rVV10's value. RPBE, without dispersion, has the same sign as r²SCAN+rVV10."}], "notes": ["CCSD(T) on a cluster gave no energy for the surface before the step and the surface after the step. Its T₁ diagnostic of 0.025 is too large for one reference to be trusted."], "states": {"about": "All of these are r²SCAN+rVV10's, unless a key names another method. An atom's number is its place in the cell, and a bonded neighbour is any atom within about 1.3 times the sum of the covalent radii, which at a saddle can be a mere contact. Energies count from the surface before the step, with any arriving gas far away. Stiff vibrations are the harmonic ones above 1300 cm⁻¹, of the atoms around the reacting bonds alone. A slab's gap and edges are those of the whole thin slab at its k-points, surface states and underside included, so they aren't the material's own. Where a molecule has no bound empty level, its LUMO is a state of its box. The dipole is the whole cell's, and is positive where its positive end is on top.", "in_order": [{"state": "the surface before the step", "is": "a minimum", "lengths_Å": {"Mo112–Cl116": 2.32}, "bonded_neighbours_Å": {"Mo112": "O113 1.65, O106 1.84, Cl115 2.31, Cl116 2.32, Cl114 2.33", "Cl116": "Mo112 2.32"}, "bader_charges_e": {"Mo112": 2.55, "Cl116": -0.5}, "gap_eV": {"r²SCAN+rVV10": 2.03, "HSE06-D3(BJ)": 2.95}, "band_edges_from_the_vacuum_eV": {"r²SCAN+rVV10": {"highest_filled": -8.14, "lowest_empty": -6.11}, "HSE06-D3(BJ)": {"highest_filled": -8.8, "lowest_empty": -5.85}}, "dipole_e_Å": -0.1}, {"state": "the arriving gas", "is": "a molecule of NH₃", "lengths_Å": {"N117–H118": 1.01}, "stiff_vibrations_per_cm": [1670, 1671, 3475, 3592, 3594], "bonded_neighbours_Å": {"N117": "H120 1.01, H118 1.01, H119 1.01", "H118": "N117 1.01"}, "bader_charges_e": {"N117": -1.05, "H118": 0.35}, "homo_lumo_gap_eV": {"r²SCAN+rVV10": 6.23, "HSE06-D3(BJ)": 6.76}}, {"state": "the adsorbed complex", "is": "a minimum off the path, the lowest that was found with the gas whole, which may lie at another site", "energy_eV": -1.12, "lengths_Å": {"N117–H118": 1.01, "N117–Mo112": 2.39, "H119–O100": 2.04}, "stiff_vibrations_per_cm": [1654, 1676, 3393, 3468, 3565], "bonded_neighbours_Å": {"O100": "H104 0.96, Si76 1.63", "Mo112": "O113 1.67, O106 1.86, Cl116 2.31, Cl114 2.35, Cl115 2.37, N117 2.39", "N117": "H118 1.01, H120 1.02, H119 1.02, Mo112 2.39", "H118": "N117 1.01", "H119": "N117 1.02"}, "bader_charges_e": {"O100": -1.45, "Mo112": 2.6, "N117": -1.17, "H118": 0.4, "H119": 0.44, "sum over the atoms from the gas": 0.1}, "gap_eV": {"r²SCAN+rVV10": 2.18, "HSE06-D3(BJ)": 3.05}, "dipole_e_Å": -0.27}, {"state": "the path's start", "is": "a minimum", "energy_eV": -0.77, "lengths_Å": {"H118–Cl116": 2.7, "Mo112–N117": 2.3, "N117–H118": 1.01, "Mo112–Cl116": 2.44}}, {"state": "the path's end", "is": "no minimum, but the point to which the atoms were dragged", "energy_eV": 0.25, "lengths_Å": {"H118–Cl116": 1.52, "Mo112–N117": 2.11, "N117–H118": 1.38, "Mo112–Cl116": 3.05}}, {"state": "the surface after the step", "is": "a minimum", "lengths_Å": {"Mo112–N117": 1.96}, "stiff_vibrations_per_cm": [1526, 3554, 3674], "bonded_neighbours_Å": {"Mo112": "O113 1.68, O106 1.85, N117 1.96, Cl115 2.28, Cl114 2.37", "N117": "H120 1.01, H119 1.01, Mo112 1.96"}, "bader_charges_e": {"Mo112": 2.59, "N117": -1.22}, "gap_eV": {"r²SCAN+rVV10": 1.65, "HSE06-D3(BJ)": 2.68}, "band_edges_from_the_vacuum_eV": {"r²SCAN+rVV10": {"highest_filled": -7.25, "lowest_empty": -5.6}, "HSE06-D3(BJ)": {"highest_filled": -7.98, "lowest_empty": -5.29}}, "dipole_e_Å": 0.28}, {"state": "the leaving gas", "is": "a molecule of HCl", "lengths_Å": {"H118–Cl116": 1.28}, "stiff_vibrations_per_cm": [2969], "bonded_neighbours_Å": {"Cl116": "H118 1.28", "H118": "Cl116 1.28"}, "bader_charges_e": {"Cl116": -0.29, "H118": 0.29}, "homo_lumo_gap_eV": {"r²SCAN+rVV10": 7.77, "HSE06-D3(BJ)": 8.29}}]}, "structures": {"about": "Positions in Å of the reacting groups and the atoms that hold them, with the vacuum along +z. The slab is periodic in its plane, so two bonded atoms may be printed a cell apart. The minima and saddles are r²SCAN+rVV10's.", "the path's start": "O106 3.30 2.14 14.22; Mo112 2.88 2.01 15.98; O113 1.48 2.93 16.12; Cl114 1.49 0.06 15.83; Cl115 4.31 3.61 16.77; Cl116 4.61 0.36 16.45; N117 2.58 1.66 18.24; H118 3.47 1.44 18.65; H119 2.19 2.48 18.69; H120 1.95 0.87 18.39", "the surface after the step": "O106 3.31 2.16 14.26; Mo112 2.57 2.51 15.92; O113 1.13 3.38 15.82; Cl114 1.62 0.34 15.92; Cl115 4.00 4.23 16.34; N117 3.02 1.96 17.74; H119 3.65 2.48 18.32; H120 2.77 1.06 18.12"}, "run_times": ["search for the lowest product with the learned potential PET-MAD and D3(BJ), 2 runs (118 to 120 atoms): 544 to 896 s each on 16 vCPUs (AMD EPYC, Intel Xeon).", "first guesses at the step's saddles with the learned potential PET-MAD and D3(BJ), 2 runs (118 to 120 atoms): 315 to 385 s each on 16 vCPUs (AMD EPYC).", "relaxations with a learned potential, and not DFT, 3 runs (116 to 120 atoms): 19 to 41 s each on one shared H100.", "checks of the proposed structures with the learned potential PET-MAD and D3(BJ), 3 runs (118 to 120 atoms): 33 to 434 s each on 8 vCPUs (AMD EPYC, Intel Xeon).", "r²SCAN+rVV10 relaxation in our DFT code, with the learned potential PET-MAD choosing the steps, 15 runs (112 to 120 atoms): 32 to 206 s each on 16 vCPUs (AMD EPYC, AMD EPYC 9755, Intel Xeon).", "r²SCAN+rVV10 single point in our DFT code, with a search for lower electronic states, 17 runs (112 to 120 atoms): 43 to 222 s each on 16 vCPUs (AMD EPYC, AMD EPYC 9755, Intel Xeon, Intel Xeon 6975P-C).", "r²SCAN+rVV10 relaxation of a molecule in our DFT code, with the learned potential PET-MAD choosing the steps, 3 runs (2 to 6 atoms): 12 to 42 s each on 8 vCPUs (AMD EPYC, AMD EPYC 9755, Intel Xeon).", "r²SCAN+rVV10 single point of a molecule in our DFT code, with a search for lower electronic states, 3 runs (2 to 6 atoms): 18 to 60 s each on 8 vCPUs (AMD EPYC, AMD EPYC 9755).", "search for the step's paths with the learned potential PET-MAD and D3(BJ) (120 atoms): 5,670 s on 16 vCPUs (AMD EPYC).", "searches for saddles and their ends with a learned potential, and not DFT, 3 runs (120 atoms): 18 to 465 s each on one shared H100.", "turning groups about their bonds, with no energies: 3 s on 4 vCPUs (AMD EPYC).", "r²SCAN+rVV10 search for saddles and their ends in our DFT code, with the learned potential PET-MAD choosing the steps (120 atoms): 2,388 s on 16 vCPUs (AMD EPYC).", "rev-vdW-DF2 single point in our DFT code, with a search for lower electronic states, 2 runs (116 to 118 atoms): 54 to 92 s each on 16 vCPUs (AMD EPYC, Intel Xeon).", "RPBE single point in our DFT code, with a search for lower electronic states, 2 runs (116 to 118 atoms): 33 to 47 s each on 16 vCPUs (AMD EPYC).", "HSE06-D3(BJ) single point in our DFT code, with a search for lower electronic states (118 atoms): 445 s on 16 vCPUs (AMD EPYC 9755).", "ωB97M-V single point in our DFT code, with a search for lower electronic states (118 atoms): 983 s on 16 vCPUs (AMD EPYC).", "rev-vdW-DF2 single point of a molecule in our DFT code, with a search for lower electronic states, 2 runs (2 to 4 atoms): 10 to 26 s each on 8 vCPUs (AMD EPYC, AMD EPYC 9755).", "RPBE single point of a molecule in our DFT code, with a search for lower electronic states, 2 runs (2 to 4 atoms): 6 to 14 s each on 8 vCPUs (AMD EPYC, AMD EPYC 9755).", "HSE06-D3(BJ) single point of a molecule in our DFT code, with a search for lower electronic states, 2 runs (2 to 4 atoms): 11 to 19 s each on 8 vCPUs (AMD EPYC, AMD EPYC 9755).", "ωB97M-V single point of a molecule in our DFT code, with a search for lower electronic states, 2 runs (2 to 4 atoms): 31 to 67 s each on 8 vCPUs (AMD EPYC, AMD EPYC 9755).", "HSE06-D3(BJ) single point in our DFT code, with a search for lower electronic states (116 atoms): 12 s on one H200.", "ωB97M-V single point in our DFT code, with a search for lower electronic states (116 atoms): 27 s on one H200.", "rev-vdW-DF2 single points on 2 structures in our DFT code, with a search for lower electronic states (120 atoms): 239 s on 16 vCPUs (Intel Xeon).", "RPBE single points on 2 structures in our DFT code, with a search for lower electronic states (120 atoms): 73 s on 16 vCPUs (Intel Xeon).", "HSE06-D3(BJ) single points on 2 structures in our DFT code, with a search for lower electronic states (120 atoms): 538 s on 16 vCPUs (Intel Xeon).", "ωB97M-V single points on 2 structures in our DFT code, with a search for lower electronic states (120 atoms): 1,469 s on 16 vCPUs (Intel Xeon).", "r²SCAN+rVV10 force constants by finite differences in our DFT code, 3 runs (116 to 120 atoms): 575 to 1,301 s each on 16 vCPUs (AMD EPYC 9755, Intel Xeon).", "r²SCAN+rVV10 force constants by finite differences in our DFT code, 2 runs (2 to 4 atoms): 44 to 49 s each on 8 vCPUs (AMD EPYC, AMD EPYC 9755).", "single points of a molecule or a capped cluster in HSE06-D3(BJ), ωB97M-V, r²SCAN+rVV10, in a triple-zeta basis, in our DFT code, 5 runs (2 to 11 atoms): 3 to 17 s each on 8 vCPUs (AMD EPYC, Intel Xeon).", "CCSD(T) of a molecule or a capped cluster in a triple-zeta basis, with MP2 in a quadruple-zeta one, in our DFT code, 3 runs (7 to 11 atoms): 33 to 62 s each on 16 vCPUs (AMD EPYC, Intel Xeon).", "CCSD(T) of a molecule or a capped cluster in a triple-zeta basis, with MP2 in a quadruple-zeta one, in our DFT code, 2 runs (2 to 4 atoms): 5 to 6 s each on 8 vCPUs (AMD EPYC, Intel Xeon)."]}